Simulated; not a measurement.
{"formula": "Sr3Sn2As4", "space_group": "P2_1/c", "property": "band gap under pressure", "method": {"name": "r²SCAN+rVV10, from cells of slightly less and more volume with the shape and atoms relaxed, at 0 K", "program": "dft", "known_error": "In our tests of r²SCAN on nine mostly stiff crystals without moments, the gap's dE/d ln V was on average 1.0 eV from the measured one and its dE/dP 7 meV per GPa, though a soft crystal's error per GPa can be many times that."}, "notes": ["The slopes leave out spin–orbit coupling, which can change them."], "caution": "The crystal's structure or ground state is in some doubt; see the notes after the results.", "values": {"gap_slope_with_pressure_meV_per_GPa": -38.0, "gap_slope_with_log_volume_eV": 1.68, "least_direct_gap_slope_with_log_volume_eV": 1.76, "hydrostatic_bulk_modulus_GPa": 44.4}, "structure": {"cell": {"a": 7.716, "b": 19.201, "c": 7.724, "beta": 111.97}, "sites": [["Sr", "4e", 0.2119, 0.1824, 0.009], ["Sr", "4e", 0.2592, 0.0607, 0.511], ["Sr", "4e", 0.263, 0.5615, 0.5058], ["Sn", "4e", 0.2069, 0.6223, 0.0288], ["Sn", "4e", 0.3206, 0.7436, 0.9102], ["As", "4e", 0.0045, 0.0544, 0.7588], ["As", "4e", 0.0227, 0.6826, 0.2224], ["As", "4e", 0.4745, 0.1949, 0.7721], ["As", "4e", 0.4913, 0.0634, 0.2464]], "relaxed_in": "r²SCAN+rVV10", "starting_structure": "a calculated one from the Materials Project"}, "ground_state": {"method": "r²SCAN+rVV10", "program": "dft", "energy_above_hull_meV_per_atom": 0, "band_gap_eV": 0.91, "band_gap_with_spin_orbit_eV": 0.89, "magnetic_order": "none"}, "notes_on_the_results": {"notes": ["With 2% less and more volume (steps of 0.02 in ln V), and the shape and atoms relaxed, the pressure changes by +0.93 and −0.85 GPa, which is a bulk modulus of 44.4 GPa. Each 1% of volume changes a by 0.37%, b by 0.32% and c by 0.31%, and the angles too.", "The r²SCAN+rVV10 gap changes by −34 meV when squeezed and by +34 meV when stretched, so dE/d ln V is 1.68 eV and dE/dP is −38.0 meV per GPa.", "The least direct gap changes by −36 meV when squeezed and by +35 meV when stretched, so its dE/d ln V is 1.76 eV and its dE/dP is −39.7 meV per GPa.", "The remaining notes are on the crystal's structure and ground state.", "Learned potentials relaxed some other structures of this formula and put them higher, and DFT didn't calculate them, so one may still be lower.", "At its size, the gap in r²SCAN+rVV10 is typically 20 to 40% too narrow, by our tests, and can be under half the real one."]}, "run_times": {"this_property": ["r²SCAN+rVV10 relaxation in a fixed cell, 7 runs (36 atoms, 48 k-points): from 46 s (3 steps) to 2.4 min (5 steps) on 16 vCPUs, summing to 10 min.", "r²SCAN+rVV10 single point with band energies, 3 runs (36 atoms, 24 k-points, bands at 32 k-points): 30 to 61 s each on 16 vCPUs, summing to 2.5 min.", "Together these used 3.4 vCPU-hours."]}}